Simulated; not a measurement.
{"property": "core-level binding energies and their shifts (XPS)", "surface": "bare RuAl(110)", "species": "SiH2Cl2 (dichlorosilane), after a reaction on the surface. It is split into ClSi (bonded to the surface's Ru), 2 × H (bonded to the surface's Ru) and Cl (bonded to the surface's Al and Ru). Within the adsorbate 2 Si–H and 1 Si–Cl bonds opened.", "structure_from": "r²SCAN+rVV10 in our DFT code relaxed it, after a search with a learned potential. That search was for the whole adsorbate and met this product on the way, so other products may lie lower, and the barrier to it wasn't calculated. In that functional it lies at -4.50 eV from the clean slab and the free adsorbate.", "series": ["Core levels of the products of the adsorption of the chlorosilanes on bare RuAl(110), changing the number of Cl", "Core levels of the products of the adsorption of the disubstituted silanes, SiH2X2, on bare RuAl(110), changing the group X", "Core levels of the products of the adsorption of SiH2Cl2 on bare silicides and aluminides, changing the compound"], "slab": "The slab was cut from the bulk crystal, with 4 atomic layers. The lowest 2 are held at the bulk's places. Here its cell has 32 Ru, 32 Al, Si, 2 H and 2 Cl in all, on 1.00 nm², which makes 1.00 of the added species per nm².", "definition": "A binding energy is the energy that takes one electron out of that atom's core shell, with the other electrons relaxed and the nuclei held, as in the main line of an X-ray photoelectron spectrum (XPS). It counts from the Fermi level. For a shift from a gas, the clean face's work function is added. A shift is this line less the other, so that a positive one is a higher binding energy. Its initial-state part is the change in the depth of the shell's Kohn–Sham level without a hole, and its final-state part is the rest, which is negative where the hole is better screened. Satellites, multiplets and vibrations are left out.", "method": "Plane-wave PAW DFT in VASP 6.6.1, in r²SCAN, RPBE and PBEsol, all on that one structure, with a cutoff of 450 eV, real-space projectors, Gaussian smearing of 0.15 eV, a Γ-centred 3×3 mesh, and the Coulomb kernel cut off across the vacuum. The PAW files are Ru, Al_GW, Si_GW, H and Cl_GW. Each energy is the difference of two self-consistent total energies, with and without the hole (ΔSCF). The hole is spherical and has no spin, and the rest of the core is frozen. The runs have no spin. The electron goes to the Fermi level. Our own classical correction, for a charge and its mirror image with the calculated dipole, takes out the repulsion of the hole's periodic images. Charges are Bader's, from critic2, and count the hole's own. They're only a rough guide to a shift, since a hole makes its atom's basin swell, and the border between two atoms of one element moves easily. So a species' gain of Bader electrons overstates what the hole draws from the slab, most of all where its atom is bonded to the surface. A bond here is a distance within about 0.4 Å of the sum of two covalent radii. For H that is 0.3 Å, so a line's fragment may be named without an H that bridges to the surface.", "scale": "The calculation gives only differences, so each functional is made to match one measured line of each element, which no shift depends on: Si 2p3/2 at 107.1 eV in SiH4 gas (our estimate from the 107.3 eV that Ozaki et al., 2016 give for Si 2p, which we take for the doublet's centre); Cl 2p3/2 at 207.39 eV in HCl gas (as given by Beach, 1985); Ru 3d5/2 at 280 eV from the Fermi level in ruthenium (as given by the X-Ray Data Booklet); Al 2p3/2 at 72.7 eV from the Fermi level in aluminium (as given by Preobrajenski et al., 2021).", "known_errors": "Our lab check was on faces of metals, clean and with atoms or small molecules. r²SCAN missed 19 measured shifts of the substrate's own top atoms by 0.07 eV on average, or 20% of their mean size (RPBE by 0.06 eV and PBEsol by 0.06 eV), and by 0.1 at most, and had the right sign in 15 of the 15 of 0.2 eV or more. It missed 34 binding energies by 0.20 eV on average, or 0.05% (RPBE by 0.26 eV and PBEsol by 0.27 eV), and by 0.7 at most. In a change of those from one species or surface to another it missed by 0.29 eV, or 23% of the changes' mean size. That met our own marks. It had no case like this one, with such a species on this sort of substrate, so these values' errors may be larger. The scale of Ru and Al is set in a metallic crystal, and carries over to other materials less well. On such scales r²SCAN's binding energies of gases were off from measurements by -0.1 to +0.1 eV for Sn, -1.2 to -0.3 eV for Ti, -1.1 to -0.3 eV for Cr, +0.3 to +0.4 eV for Fe and +0.2 to +0.9 eV for Co (at most 0.3%), and no other element was tested. A distance between such a line and another element's has that error too, and shifts between like compounds should be surer. On the molecules by which we chose the PAW files, r²SCAN's shifts differed on average from those of all-electron PySCF, whose whole core relaxes, by 0.18 eV for Si (7%; 6 molecules; 0.11 eV in the final-state part alone), 0.09 eV for Cl (3%; 7 molecules; 0.03 eV in the final-state part alone), 0.34 eV for Ru (5%; 3 molecules; 0.07 eV in the final-state part alone) and 0.15 eV for Al (6%; 6 molecules; 0.09 eV in the final-state part alone). In tests on Al, Cu or Ru, a line moved by 0.02 eV on average and 0.07 at most with the holes twice as far apart, at the same coverage (6 holes, in PBEsol); by 0.01 eV on average and 0.02 at most with a finer k-mesh (6 holes, in PBEsol); by 0.04 eV on average and 0.14 at most with a cutoff of 600 eV and exact projectors (6 holes, in r²SCAN). At the top of a tall species the holes' distance moved one by 0.11 eV. No thicker slab of a metal was tested. No shift of a surface species from a free molecule was checked against measurements, and such a one also has the error of the face's vacuum level. The lines are for this coverage, and include the field of the species in the other cells. In three PBEsol tests outside metals, a quarter of the coverage moved a line by 0.14 to 0.37 eV, or 14 to 27% of the species' change to the vacuum level. A line also depends on its structure: bonds 0.02 Å shorter moved one molecule's Hf 4f by 0.22 eV.", "substrate": {"about": "Its own lines are of a hole in a supercell of 128 atoms of the bulk crystal, at the slab's calculated lattice. The scales' crystals have lattices of their own, so even a pure metal's line can differ a little from the one that sets its scale.", "binding_energy_eV": {"Ru 3d5/2": {"r²SCAN": 278.67, "RPBE": 278.71, "PBEsol": 278.68}, "Al 2p3/2": {"r²SCAN": 71.62, "RPBE": 71.71, "PBEsol": 71.67}}, "clean_face's_work_function_eV": {"r²SCAN": 4.75, "RPBE": 4.58, "PBEsol": 4.8}, "work_function_with_the_species_in_r²SCAN_eV": 4.95}, "lines": [{"line": "Si 2p3/2", "atom": "Si1", "which_is": "Si in ClSi, bonded to Cl, and to 2 Ru of the surface", "atoms_like_it_with_itself": 1, "bond_lengths_ang": {"Cl": [2.04], "surface Ru": [2.25, 2.25]}, "height_over_the_clean_face's_outermost_heavy_atom_ang": 1.8, "binding_energy_eV": {"r²SCAN": 99.75, "RPBE": 99.79, "PBEsol": 99.9}, "shifts": [{"from": "free SiH2Cl2's Si bonded to 2 H and 2 Cl", "eV": {"r²SCAN": -4.35, "RPBE": -4.32, "PBEsol": -4.04}, "initial-state_part_in_r²SCAN_eV": -0.65, "final-state_part_in_r²SCAN_eV": -3.7}], "in_r²SCAN": {"bader_charge_without_and_with_the_hole_e": [1.2, 0.23], "species'_gain_of_bader_electrons_with_the_hole": 1.74, "correction_for_the_hole's_images_already_included_eV": 0.0}}, {"line": "Cl 2p3/2", "atom": "Cl2", "which_is": "Cl, bonded to Al and 2 Ru of the surface", "atoms_like_it_with_itself": 1, "bond_lengths_ang": {"surface Al": [2.43], "surface Ru": [2.47, 2.48]}, "height_over_the_clean_face's_outermost_heavy_atom_ang": 1.9, "binding_energy_eV": {"r²SCAN": 198.84, "RPBE": 198.9, "PBEsol": 198.97}, "shifts": [{"from": "free SiH2Cl2's Cl bonded to Si", "eV": {"r²SCAN": -2.86, "RPBE": -2.9, "PBEsol": -2.69}, "initial-state_part_in_r²SCAN_eV": 0.59, "final-state_part_in_r²SCAN_eV": -3.45}], "in_r²SCAN": {"bader_charge_without_and_with_the_hole_e": [-0.63, -0.11], "species'_gain_of_bader_electrons_with_the_hole": 0.57, "correction_for_the_hole's_images_already_included_eV": -0.01}}, {"line": "Cl 2p3/2", "atom": "Cl3", "which_is": "Cl in ClSi, bonded to Si", "atoms_like_it_with_itself": 1, "bond_lengths_ang": {"Si": [2.04]}, "height_over_the_clean_face's_outermost_heavy_atom_ang": 3.8, "binding_energy_eV": {"r²SCAN": 199.16, "RPBE": 199.18, "PBEsol": 199.17}, "shifts": [{"from": "free SiH2Cl2's Cl bonded to Si", "eV": {"r²SCAN": -2.55, "RPBE": -2.62, "PBEsol": -2.48}, "initial-state_part_in_r²SCAN_eV": 0.11, "final-state_part_in_r²SCAN_eV": -2.66}], "in_r²SCAN": {"bader_charge_without_and_with_the_hole_e": [-0.74, -0.08], "species'_gain_of_bader_electrons_with_the_hole": 0.89, "correction_for_the_hole's_images_already_included_eV": -0.1}}, {"line": "Ru 3d5/2", "atom": "Ru4", "which_is": "surface Ru bonded to H, 6 Al and 4 Ru, and to Si of the species", "atoms_like_it_with_itself": 2, "bond_lengths_ang": {"H": [1.76], "Al": [2.57, 2.58, 2.6, 2.61, 2.66, 2.67], "Ru": [2.96, 3.02, 3.03, 3.06], "species Si": [2.25]}, "height_over_the_clean_face's_outermost_heavy_atom_ang": 0.1, "binding_energy_eV": {"r²SCAN": 279.02, "RPBE": 279.04, "PBEsol": 278.99}, "shifts": [{"from": "the substrate's own line", "eV": {"r²SCAN": 0.36, "RPBE": 0.34, "PBEsol": 0.31}, "initial-state_part_in_r²SCAN_eV": 0.23, "final-state_part_in_r²SCAN_eV": 0.13}], "in_r²SCAN": {"bader_charge_without_and_with_the_hole_e": [-1.84, -1.7], "correction_for_the_hole's_images_already_included_eV": 0.0}}, {"line": "Al 2p3/2", "atom": "Al5", "which_is": "surface Al bonded to 6 Ru and 4 Al, and to Cl of the species", "atoms_like_it_with_itself": 1, "bond_lengths_ang": {"Ru": [2.54, 2.54, 2.58, 2.58, 2.66, 2.66], "Al": [2.91, 2.96, 2.96, 3.0], "species Cl": [2.43]}, "height_over_the_clean_face's_outermost_heavy_atom_ang": 0.0, "binding_energy_eV": {"r²SCAN": 72.64, "RPBE": 72.68, "PBEsol": 72.64}, "shifts": [{"from": "the substrate's own line", "eV": {"r²SCAN": 1.02, "RPBE": 0.98, "PBEsol": 0.97}, "initial-state_part_in_r²SCAN_eV": 1.04, "final-state_part_in_r²SCAN_eV": -0.02}], "in_r²SCAN": {"bader_charge_without_and_with_the_hole_e": [1.99, 0.61], "correction_for_the_hole's_images_already_included_eV": 0.0}}, {"line": "Ru 3d5/2", "atom": "Ru6", "which_is": "surface Ru bonded to H, 6 Al and 4 Ru", "atoms_like_it_with_itself": 2, "bond_lengths_ang": {"H": [1.86], "Al": [2.54, 2.58, 2.6, 2.6, 2.6, 2.6], "Ru": [2.96, 2.96, 2.99, 3.02]}, "height_over_the_clean_face's_outermost_heavy_atom_ang": 0.0, "binding_energy_eV": {"r²SCAN": 278.62, "RPBE": 278.66, "PBEsol": 278.63}, "shifts": [{"from": "the substrate's own line", "eV": {"r²SCAN": -0.05, "RPBE": -0.05, "PBEsol": -0.05}, "initial-state_part_in_r²SCAN_eV": 0.04, "final-state_part_in_r²SCAN_eV": -0.09}], "in_r²SCAN": {"bader_charge_without_and_with_the_hole_e": [-1.63, -1.49], "correction_for_the_hole's_images_already_included_eV": 0.0}}, {"line": "Ru 3d5/2", "atom": "Ru7", "which_is": "surface Ru bonded to 6 Al and 4 Ru, and to Cl of the species", "atoms_like_it_with_itself": 2, "bond_lengths_ang": {"Al": [2.52, 2.58, 2.59, 2.59, 2.63, 2.66], "Ru": [2.95, 2.97, 2.99, 3.03], "species Cl": [2.48]}, "height_over_the_clean_face's_outermost_heavy_atom_ang": 0.1, "binding_energy_eV": {"r²SCAN": 278.67, "RPBE": 278.71, "PBEsol": 278.7}, "shifts": [{"from": "the substrate's own line", "eV": {"r²SCAN": 0.01, "RPBE": 0.0, "PBEsol": 0.02}, "initial-state_part_in_r²SCAN_eV": 0.14, "final-state_part_in_r²SCAN_eV": -0.13}], "in_r²SCAN": {"bader_charge_without_and_with_the_hole_e": [-1.55, -1.41], "correction_for_the_hole's_images_already_included_eV": 0.0}}], "agreement_of_the_functionals": {"shifts_whose_sign_they_agree_on": 5, "shifts_whose_sign_they_disagree_on": 0, "other_shifts_within_0.1_eV_of_zero_in_one_or_more": 2, "their_mean_span": "0.11 eV, or 7% of the shifts' mean size"}, "clean_face's_top_atoms'_binding_energies_in_r²SCAN_eV": ["Ru bonded to 6 Al and 4 Ru, 0.0 Å deep: 278.53", "Al bonded to 6 Ru and 4 Al, 0.0 Å deep: 71.71", "Al bonded to 8 Ru and 6 Al, 2.1 Å deep: 71.68", "Ru bonded to 8 Al and 6 Ru, 2.1 Å deep: 278.81"], "structure": {"about": "In Å, with z along the outward normal. The atoms with lines are numbered, and the rest of the species and the slab's nearest atoms follow.", "cell_ang": [[11.907, 0.0, 0.0], [-5.954, 8.42, 0.0], [0.0, 0.0, 21.0]], "atoms": ["Si1 0.00 0.00 0.00", "Cl2 0.00 -3.57 0.14", "Cl3 -0.01 -0.03 2.04", "Ru4 1.51 -0.01 -1.67", "Al5 0.00 -2.09 -1.78", "Ru6 -1.48 -8.48 -1.74", "Ru7 -1.47 -4.30 -1.71", "H 2.95 -0.41 -0.73", "Ru -1.51 0.00 -1.67", "Ru 1.48 -4.30 -1.70", "Al -2.95 -6.34 -1.79", "Ru -1.48 -2.15 -3.85", "Ru 1.48 -2.15 -3.84", "Al 0.00 -6.42 -1.83", "Al 0.00 -4.27 -3.83", "Al 0.00 -10.59 -1.76", "Al -2.95 -2.17 -1.77", "Al -2.95 -8.47 -3.88", "Al 0.00 -8.48 -3.87", "Al -3.00 -10.59 -1.77", "Al 0.00 2.12 -1.78", "Al -2.96 -4.26 -3.87", "Al 0.00 -0.04 -3.85", "Ru 1.48 -8.48 -1.74", "Ru -4.44 -4.24 -1.79", "Ru -1.49 -6.36 -3.88", "Ru -1.49 -10.58 -3.86", "Ru 1.48 2.07 -3.86", "H -2.95 -0.42 -0.73"]}, "run_times": ["the ground state of a slab in VASP, in PBEsol and then RPBE and then r²SCAN (69 atoms): 1,188 s on 16 vCPUs (AMD EPYC).", "a core hole of a slab in VASP, in PBEsol and then RPBE and then r²SCAN, 7 runs (69 atoms): 733 to 1,268 s each on 16 vCPUs (AMD EPYC, Intel Xeon)."]}